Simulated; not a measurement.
{"formula": "UB4", "space_group": "P4/mbm", "property": "Bader charges", "method": {"name": "r²SCAN, with Bader's analysis of the density", "program": "our DFT code", "known_error": "In our tests on over 100 crystals, our DFT code's and VASP's mean charges of an element differed by 0.01 e in the median, and by about 0.3 e at most, in perchlorates, where our DFT code's match a calculation with all the electrons."}, "notes": ["Sites are numbered by element in the order of the structure's list, and are given only where an element's atoms differ by 0.05 e or more.", "A Bader charge is not an oxidation state: in a salt it's usually smaller, and in an alloy it also counts how the atoms share the space.", "Our own script averages the atoms' charges, and gives any maximum of the density on a bond between two like atoms of a non-metal or metalloid to those atoms.", "Electrons between the atoms, as in an electride, count as an atom's unless the density has a maximum there.", "The values leave out spin–orbit coupling.", "The remaining notes are on the crystal's structure and ground state.", "A partly filled 5f shell has several states in r²SCAN, and a calculation can end in one that is up to 0.1 eV per atom above the lowest, with another gap and another ranking of the magnetic orders. In our tests, r²SCAN's volumes for metals with moments on uranium ran from 4% too small to 7% too large.", "DFT can miss strong correlation in the 5f bands of uranium, so the real states at the Fermi level may be quite different.", "r²SCAN can give a metal moments that are too large, or that the real one lacks, and can choose the wrong order."], "caution": "The crystal's structure or ground state is in some doubt; see the notes after the results.", "values": {"mean_charges_e": {"U": 1.69, "B": -0.42}, "charges_of_unlike_sites_e": {"B1": -0.45, "B2": -0.25, "B3": -0.5}, "mean_basin_volumes_Å3": {"U": 18.3, "B": 8.1}}, "structure": {"cell": {"a": 7.096, "c": 4.013}, "sites": [["U", "4g", 0.1887, 0.6887, 0], ["B", "4e", 0, 0, 0.2004], ["B", "4h", 0.4122, 0.9122, 0.5], ["B", "8j", 0.0377, 0.1774, 0.5]], "relaxed_in": "r²SCAN", "starting_structure": "a measured one from the Crystallography Open Database"}, "ground_state": {"method": "r²SCAN", "program": "our DFT code", "energy_above_hull_meV_per_atom": 0, "magnetic_order": "antiferromagnetic"}, "notes_on_the_results": {"notes": ["The remaining notes are on the crystal's structure and ground state.", "The ground state's moments on uranium are the spins alone, without the orbital moments that spin–orbit coupling brings. The real moments on uranium, and their order, may be quite different, and in many such metals they vanish.", "In its magnetic order, a distortion strains the crystal by up to 0.2% and shifts atoms by up to 0.01 Å, which is averaged out in the structure that is given.", "Spin–orbit coupling takes the ground state's density of states at the Fermi level from 0.11 to 0.22 per eV per atom."]}, "run_times": {"this_property": ["Our DFT code, r²SCAN single point with Bader charges (20 atoms, 450 k-points, spin-polarised): 4.7 min on 16 vCPUs (AMD EPYC)."]}}